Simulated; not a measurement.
{"series": "The Ru–Si system", "what_changes": "the share of Si, and with it the structure", "about": "These values are gathered from the members' own records, and the series may have further members that aren't given here. A pair of members is compared in the methods that have both. The methods disagree on it if two put it in opposite orders, each by more than any stated margin, and it's otherwise too close to tell if one is within that margin. Signs are counted likewise. A percentage is null where the mean size is within the margin. Agreement between methods doesn't show that they're right.", "quantities": [{"quantity": "the mean ρλ at 295 K, in 1e-16 Ω m²", "methods_and_checks": ["Plane-wave PAW DFT in our DFT code, on perfect crystals, each at its functional's own 0 K lattice."], "members": [{"member": "Cu (fcc), as the reference", "r²SCAN": 6.57, "PBEsol": 6.52, "RPBE": 6.92, "r²SCAN with spin–orbit coupling": 6.58, "LAK": 6.59, "TASK": 6.57, "HSE06": 6.58, "r²SCAN in VASP": 6.57}, {"member": "Ru (hcp)", "note": "In HSE06 the program warned of a possible lower state, with a gap or unpaired spins, though true metals can get that warning too. A search of the primitive cell found none.", "r²SCAN": 4.61, "PBEsol": 4.58, "RPBE": 4.7, "r²SCAN with spin–orbit coupling": 4.64, "LAK": 4.59, "TASK": 4.5, "HSE06": 4.65, "r²SCAN in VASP": 4.63}, {"member": "Ru2Si (space group Pnma)", "note": "In HSE06 the program warned of a possible lower state, with a gap or unpaired spins, though true metals can get that warning too. A search of the primitive cell found none.", "r²SCAN": 12.4, "PBEsol": 12.4, "RPBE": 12.6, "r²SCAN with spin–orbit coupling": 13.1, "LAK": 12.4, "TASK": 12.3, "HSE06": 12.8}, {"member": "RuSi (CsCl type)", "r²SCAN": 17.6, "PBEsol": 16.6, "RPBE": 16.9, "r²SCAN with spin–orbit coupling": 18.3, "LAK": 17.3, "TASK": 19.8, "HSE06": 17.2}], "agreement": {"margin": 0.05, "PBEsol against r²SCAN": {"on_each_member's_sign": {"agree": 4, "disagree": 0}, "on_each_pair's_order": {"agree": 6, "disagree": 0}, "mean_difference": -0.27, "mean_absolute_difference_as_percent_of_the_mean_size": 2.6, "mean_absolute_difference_in_changes_between_members_as_percent_of_their_mean_size": 6.7}, "RPBE against r²SCAN": {"on_each_member's_sign": {"agree": 4, "disagree": 0}, "on_each_pair's_order": {"agree": 6, "disagree": 0}, "mean_difference": -0.015, "mean_absolute_difference_as_percent_of_the_mean_size": 3.3, "mean_absolute_difference_in_changes_between_members_as_percent_of_their_mean_size": 7.3}, "r²SCAN with spin–orbit coupling against r²SCAN": {"on_each_member's_sign": {"agree": 4, "disagree": 0}, "on_each_pair's_order": {"agree": 6, "disagree": 0}, "mean_difference": 0.36, "mean_absolute_difference_as_percent_of_the_mean_size": 3.5, "mean_absolute_difference_in_changes_between_members_as_percent_of_their_mean_size": 6.1}, "LAK against r²SCAN": {"on_each_member's_sign": {"agree": 4, "disagree": 0}, "on_each_pair's_order": {"agree": 6, "disagree": 0}, "mean_difference": -0.075, "mean_absolute_difference_as_percent_of_the_mean_size": 0.8, "mean_absolute_difference_in_changes_between_members_as_percent_of_their_mean_size": 2.2}, "TASK against r²SCAN": {"on_each_member's_sign": {"agree": 4, "disagree": 0}, "on_each_pair's_order": {"agree": 6, "disagree": 0}, "mean_difference": 0.497, "mean_absolute_difference_as_percent_of_the_mean_size": 5.9, "mean_absolute_difference_in_changes_between_members_as_percent_of_their_mean_size": 15.7}, "HSE06 against r²SCAN": {"on_each_member's_sign": {"agree": 4, "disagree": 0}, "on_each_pair's_order": {"agree": 6, "disagree": 0}, "mean_difference": 0.0125, "mean_absolute_difference_as_percent_of_the_mean_size": 2.1, "mean_absolute_difference_in_changes_between_members_as_percent_of_their_mean_size": 5.4}, "r²SCAN in VASP against r²SCAN": {"on_each_member's_sign": {"agree": 2, "disagree": 0}, "on_each_pair's_order": {"agree": 1, "disagree": 0}, "mean_difference": 0.01, "mean_absolute_difference_as_percent_of_the_mean_size": 0.2, "mean_absolute_difference_in_changes_between_members_as_percent_of_their_mean_size": 1.0}}}, {"quantity": "the bulk's mean phonon-limited resistivity at 295 K, in µΩ cm", "methods_and_checks": [{"for": ["Cu (fcc), as the reference", "Ru (hcp)"], "about": "Plane-wave PAW DFT in our DFT code, on perfect crystals, each at its functional's own 0 K lattice. The linearised Boltzmann equation was solved with harmonic phonons and their couplings from density-functional perturbation theory. It leaves out thermal expansion, anharmonicity, defects, and scattering by other electrons or by spins. A mean resistivity is that of the mean conductivity. A mean free path is the Fermi surface's ρλ over the resistivity, unless it's weighted by the current. This method passed its lab check on elemental metals. At room temperature the main method differed from the measured phonon-limited resistivities of 7 nonmagnetic cubic metals by 8% on average (6 too low), and gave no value for one hexagonal one. In the one magnet, whose scattering by spins it leaves out, it was 55% too low. It differed from less certain values for Ru by 13% on average (all too low)."}, {"for": ["Ru2Si (space group Pnma)", "RuSi (CsCl type)"], "about": "Plane-wave PAW DFT in our DFT code, on perfect crystals, each at its functional's own 0 K lattice. The linearised Boltzmann equation was solved with harmonic phonons and their couplings from density-functional perturbation theory. It leaves out thermal expansion, anharmonicity, defects, and scattering by other electrons or by spins. A mean resistivity is that of the mean conductivity. A mean free path is the Fermi surface's ρλ over the resistivity, unless it's weighted by the current. This method missed its lab check. At room temperature the main method differed from the measured phonon-limited resistivities of 10 compounds by a factor of 1.6 on average (7 too low). Studies of one compound can differ by 70%. It differed from 16 less certain values, most of which include defects' resistance, by a factor of 1.9 on average (15 too low)."}], "members": [{"member": "Cu (fcc), as the reference", "r²SCAN": 1.66, "PBEsol": 1.62, "RPBE": 1.87}, {"member": "Ru (hcp)", "r²SCAN": 6.37, "PBEsol": 5.92, "RPBE": 6.96, "r²SCAN with spin–orbit coupling": 6.53}, {"member": "Ru2Si (space group Pnma)", "r²SCAN": 38.7, "PBEsol": 35.1, "RPBE": 42.2, "r²SCAN with spin–orbit coupling": 41.9}, {"member": "RuSi (CsCl type)", "r²SCAN": 4.27, "PBEsol": 4.14, "RPBE": 4.77, "r²SCAN with spin–orbit coupling": 4.55}], "agreement": {"margin": 0.05, "PBEsol against r²SCAN": {"on_each_member's_sign": {"agree": 4, "disagree": 0}, "on_each_pair's_order": {"agree": 6, "disagree": 0}, "mean_difference": -1.06, "mean_absolute_difference_as_percent_of_the_mean_size": 8.3, "mean_absolute_difference_in_changes_between_members_as_percent_of_their_mean_size": 9.7}, "RPBE against r²SCAN": {"on_each_member's_sign": {"agree": 4, "disagree": 0}, "on_each_pair's_order": {"agree": 6, "disagree": 0}, "mean_difference": 1.2, "mean_absolute_difference_as_percent_of_the_mean_size": 9.4, "mean_absolute_difference_in_changes_between_members_as_percent_of_their_mean_size": 8.8}, "r²SCAN with spin–orbit coupling against r²SCAN": {"on_each_member's_sign": {"agree": 3, "disagree": 0}, "on_each_pair's_order": {"agree": 3, "disagree": 0}, "mean_difference": 1.21, "mean_absolute_difference_as_percent_of_the_mean_size": 7.4, "mean_absolute_difference_in_changes_between_members_as_percent_of_their_mean_size": 8.8}}}, {"quantity": "the mean resistivity of a 10 nm square line with diffuse walls at 295 K, in µΩ cm", "methods_and_checks": ["Plane-wave PAW DFT in our DFT code, on perfect crystals, each at its functional's own 0 K lattice. Each film or square line is a flawless single crystal at 295 K, with the bulk's bands, and with walls that are assumed to scatter every electron diffusely. Grain boundaries, liners, surface states and confinement are left out, so the narrowest widths only show that model's limit. It's solved in the relaxation-time approximation, in which each state takes the transport time of the nearest patch of the Fermi surface in the bulk's full Boltzmann solution for scattering by phonons. A mean is over 192 evenly spread orientations, as for long grains in series. This model passed its lab check on elemental metals' films. With diffuse faces the main method differed from 16 measured rises in resistivity of thin single-crystal films, of 6 elemental metals and nearly all from one laboratory, by 39% on average (12 too low), where our limit for passing is 50%, and gave about half of the one magnet's. It differed from 12 less certain values by a factor of 1.5 on average. An earlier study of this model missed a stricter limit on more films. Lines are unchecked. No compound has a firm check."], "members": [{"member": "Cu (fcc), as the reference", "r²SCAN": 8.12, "PBEsol": 8.03, "RPBE": 8.68}, {"member": "Ru (hcp)", "r²SCAN": 11.3, "PBEsol": 10.8, "RPBE": 12.0, "r²SCAN with spin–orbit coupling": 11.5}, {"member": "Ru2Si (space group Pnma)", "r²SCAN": 56.3, "PBEsol": 51.2, "RPBE": 59.7, "r²SCAN with spin–orbit coupling": 62.4}, {"member": "RuSi (CsCl type)", "r²SCAN": 21.6, "PBEsol": 20.6, "RPBE": 21.5, "r²SCAN with spin–orbit coupling": 22.5}], "agreement": {"margin": 0.2, "PBEsol against r²SCAN": {"on_each_member's_sign": {"agree": 4, "disagree": 0}, "on_each_pair's_order": {"agree": 6, "disagree": 0}, "mean_difference": -1.67, "mean_absolute_difference_as_percent_of_the_mean_size": 6.9, "mean_absolute_difference_in_changes_between_members_as_percent_of_their_mean_size": 10.0}, "RPBE against r²SCAN": {"on_each_member's_sign": {"agree": 4, "disagree": 0}, "on_each_pair's_order": {"agree": 6, "disagree": 0}, "mean_difference": 1.14, "mean_absolute_difference_as_percent_of_the_mean_size": 4.9, "mean_absolute_difference_in_changes_between_members_as_percent_of_their_mean_size": 6.9}, "r²SCAN with spin–orbit coupling against r²SCAN": {"on_each_member's_sign": {"agree": 3, "disagree": 0}, "on_each_pair's_order": {"agree": 3, "disagree": 0}, "mean_difference": 2.4, "mean_absolute_difference_as_percent_of_the_mean_size": 8.1, "mean_absolute_difference_in_changes_between_members_as_percent_of_their_mean_size": 13.1}}}]}